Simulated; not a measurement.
{"formula": "Nb4MoSb4", "space_group": "I4/m", "property": "surface energy and work function", "of": {"face": "(1 0 0)", "termination": "Sb, with Nb at 1.09 Å beneath it as cut"}, "method": {"name": "r²SCAN on a slab", "program": "dft", "known_error": "In our r²SCAN tests, work functions were 0.2 eV too low on average and up to 0.7 (37 faces of 16 crystals), and five elements' mean surface energies within 21% of measurement; compounds' are untested."}, "notes": ["The surface stress is rough: in our test on one face of a metal, it went from 0.8 to 1.9 N/m with the mesh and the thickness.", "The cut isn't flat, but goes round some atoms.", "The cut breaks 10.8 Nb–Nb (3.49 Å) and 10.8 Nb–Sb (2.81 Å) bonds per nm², for the two new faces together.", "The slab is bare and stoichiometric. A learned potential (PET-OMat) chose its cut and starting positions, from which r²SCAN relaxed it. A reconstruction may have been missed, and no other thickness was tried.", "The values leave out spin–orbit coupling."], "structure": {"cell": {"a": 10.282, "c": 3.618}, "sites": [["Nb", "8h", 0.3155, 0.3795, 0], ["Mo", "2a", 0, 0, 0], ["Sb", "8h", 0.057, 0.2909, 0]], "relaxed_in": "r²SCAN", "starting_structure": "a calculated one, made by putting other elements into a structure from the Materials Project or the Crystallography Open Database and relaxing it with the learned potential PET-OMat", "slab": {"atoms": 27, "thickness_A": 15.4, "surface_cell": {"a": 3.62, "b": 10.28, "gamma": 90.0}}}, "values": {"surface_energy_J_per_m2": 0.97, "work_function_eV": 4.91, "tensile_surface_stress_averaged_over_directions_N_per_m": 1.0, "outer_atoms_move_out_from_slab_middle_A": {"Sb": 0.42}}, "ground_state": {"method": "r²SCAN", "program": "dft", "energy_above_hull_meV_per_atom": 11, "magnetic_order": "none"}, "run_times": {"this_property": ["The learned potential PET-OMat, first guess at the structure, which DFT may not use (9 atoms): 8 s on 4 vCPUs (Intel Xeon).", "The learned potential PET-OMat, screening and relaxations of candidate slabs, 3 runs (at most 112 atoms): from 58 s (1 face) to 4.8 min (14 faces) on 16 vCPUs, summing to 6.8 min.", "r²SCAN relaxation in a fixed cell (18 atoms, 50 k-points, cell with vacuum, 6 steps): 4 s on one H100 GPU.", "r²SCAN relaxation in a fixed cell, 2 runs (cell with vacuum): 2.1 min (36 atoms, 30 k-points, 5 steps) and 2.2 min (27 atoms, 40 k-points, 10 steps) on 16 vCPUs (Intel Xeon).", "r²SCAN single point, 2 runs: 1.8 min (18 atoms, 120 k-points, cell with vacuum) and 1.8 min (9 atoms, 1,080 k-points) on 4 vCPUs (Intel Xeon 6975P-C).", "r²SCAN single point, 4 runs: from 21 s (9 atoms, 1,200 k-points) to 98 s (36 atoms, 60 k-points, cell with vacuum) on 16 vCPUs, summing to 3.5 min.", "Together these used 4.2 vCPU-hours and 4 s of an H100.", "These runs were for 3 cuts of its faces together."]}}